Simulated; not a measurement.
{"title": "HF breaking the Si–Si back bond of (*Si)₂SiF₂, with H₂O as the proton's relay, on Si(111), with one H on each top Si atom (after 1 HF)", "sort": "cleavage of a back bond", "process": "chemical etching, by neutral molecules or atoms in a vacuum, with no ions, light or solvent", "equation": "(*Si)₂SiF₂ + HF(g) + H₂O(g) → (*Si)SiF₃ + *SiH + H₂O(g)", "notation": "A star marks an atom that is bound to the rest of the solid, a dot a dangling bond, and (g) one molecule or atom in the gas.", "surface": "Si(111), with one H on each top Si atom. On the reacting Si atom, F took the place of H. The surface had already been through (*Si)₃SiF + HF(g) → (*Si)₂SiF₂ + *SiH. Each earlier step gave the lowest such product that a search found, whatever its barrier.", "molecules": ["HF, hydrogen fluoride", "H₂O, water"], "series": [{"series": "A molecule breaks one of a surface atom's bonds (the etchant: HF; the surface: Si(111), with one H on each top Si atom; the site: 1; the bond: to *Si (a back bond); the atom's end groups: F₂; the atom's bonds to the solid: 2; the earlier steps: 1 × HF)", "what_changes": "the proton's relay", "here": "H₂O"}, {"series": "A molecule breaks one of a surface atom's bonds (the etchant: HF; the proton's relay: H₂O; the atom's end groups: F₂; the atom's bonds to the solid: 2; the earlier steps: 1 × HF; the kind of bond: one to the solid)", "what_changes": "the surface and its site, and where an atom has unlike bonds the one that breaks", "here": "Si(111), with one H on each top Si atom; site 1; (*Si)₂SiF₂; bond to *Si (a back bond)"}, {"series": "A molecule breaks one of a surface atom's bonds (the etchant: HF; the proton's relay: H₂O; the surface: Si(111), with one H on each top Si atom; the site: 1; the atom's end groups at first: F; the kind of bond: one to the solid; the earlier steps' gas: HF)", "what_changes": "the number of earlier steps on that atom", "here": "1, (*Si)₂SiF₂, bond to *Si (a back bond)"}], "method": {"slab": "The slab was cut from the bulk crystal, with 3 bilayers and an H-capped back. The lowest bilayer and its H are held. For this record DFT relaxed all but the 27 held atoms of the slab's 74 (Si₅₄H₁₈F₂), in a periodic cell of 11.53 by 11.53 Å at 120° (1.15 nm²) that is 25 Å high.", "dft": "Plane-wave PAW DFT, with a cutoff of 570 eV (around which the plane waves fade out), a 2×2 mesh of k-points shifted from Γ by 0.5 and 0.5 of a step, Gaussian smearing of 0.01 eV and a dipole correction. Each gas is one molecule in a box, at the same cutoff. Structures were converged on r²SCAN+rVV10's own forces, to 0.03 eV/Å unless a doubt says otherwise, by our optimiser, in which a learned potential only chooses the next point. Each energy is then a single point with a search for lower electronic states, magnetic ones included. The values in HSE06-D3(BJ), rev-vdW-DF2, RPBE and ωB97M-V are such single points on r²SCAN+rVV10's structures, and not those methods' own minima or saddles. RPBE has no dispersion term, so can put a state that dispersion binds, as it does a large adsorbed molecule, far too high.", "search": "Paths were searched with the potential PET-MAD (PET-MAD-S 1.6, learned from r²SCAN without spin), with D3(BJ) added. From 2 choices of reacting atoms it relaxed 154 poses with the bonds half made, tried to climb from 4 of them to saddles, and drove the bonds from 16 other starts, and found 11 paths, repeats included. 7 of the lowest paths were then tried in DFT. The record gives one that runs downhill from the gas if there is one, and otherwise the lowest, preferring those without side reactions. Each saddle has a negative curvature in DFT, and was followed down on both sides. A lower path, or another reaction altogether, may exist. Any barrier between the gas and the path's start wasn't searched for in DFT. Beside those counts, a second search from 24 new starts, with another learned potential, offered DFT two further paths. The path that is given came from it. The lowest product was also sought by a second search, from new starts. DFT also relaxed an adsorbed form that an earlier search had met on this surface, for this step or another. That gave the adsorbed complex.", "clusters": "A value “on a cluster” is the slab's in ωB97M-V, plus the named method's less ωB97M-V's on H19F3OSi7, which is cut from each structure around the reacting atoms, with H on its 13 cut bonds. A gas is its own cluster. Those runs are the DFT code's, all-electron and scalar-relativistic, with the functionals in x2c-TZVPPall with added diffuse functions, and with no counterpoise correction. CCSD(T) is on restricted Hartree–Fock orbitals, with a frozen core and frozen natural orbitals, in x2c-TZVPPall, and MP2 adds the step to x2c-QZVPPall with diffuse functions, without extrapolating. Whatever the cluster leaves out, such as most of a molecule's binding by dispersion, stays the hybrid's. As a test of the cut, the change from r²SCAN+rVV10 to ωB97M-V in the barrier differs by 0.01 eV between cluster and slab, or 0% of that value.", "zero_point_terms": "They are harmonic, from the vibrations of 15 atoms at and around the reacting bonds, with all the others held.", "warnings": "The optimiser's points go through the program's interface for dynamics, which can warn of a trajectory's energy whenever the search jumps to an unrelated structure. A real change of electronic state at a given structure shows against its single point, and is then listed as a doubt."}, "known_errors": ["Where 17 saddles from the same search were set against experiments, mostly for small molecules on silicon and metals, r²SCAN+rVV10's energy from the gas was off by 0.38 eV on average (70% of their mean size), and too low in 16. Against seven measured activation energies of eliminations from silanes, halodisilanes and germanes in the gas, r²SCAN+rVV10 with zero-point terms was off by 0.18 eV on average (8%), and missed our mark on the changes between like reactions (0.28 eV off, or about 100% of their mean size). On those molecules ωB97M-V (7%) and CCSD(T) (5%) met our marks. The highest step of one atom's removal didn't predict the measured activation energies of eight whole etches of Si and SiO₂, and missed our mark. Three of those, all by halogens or their atoms, had a stage for which no path to a stable product was found, and the other five were off by 0.8 eV on average (about 80%).", "In a random 44 steps with a whole barrier, a harder search from another seed moved that by a mean 0.04 eV (3%), and lowered no highest saddle by over 0.05 eV, but in two it found only a barrier 0.3 or 0.5 eV (5 or 48%) higher. Of eight with a partial or stray path, it lowered one by 1.05 eV (75% of those barriers' mean). Of 11 with no barrier, it gave a saddle in one. ", "Energies are electronic ones, extrapolated to no smearing, with no zero-point, thermal or entropy terms and no spin–orbit coupling. They hold for this slab and coverage, and the slab's size wasn't varied for this case.", "A surface that earlier steps prepared may not be in its lowest form. "], "doubts": ["Some of these results are doubtful; see the notes after them."], "reacting_bonds": {"mechanism_searched": "The reacting Si atom gains F, and the Si atom from which it parts gains H. The proton goes by way of H₂O, which takes it and gives up one of its own.", "site_and_mechanism": "by a relay", "bonds_to_form": ["Si46–F75", "O77–H76", "Si45–H78"], "bonds_to_break": ["F75–H76", "O77–H78", "Si46–Si45"]}, "outcome": "One saddle was found on the path.", "values": [{"quantity": "barrier", "definition": "The energy of the saddle less that of the adsorbed complex. The path itself starts 0.08 eV above the latter, and no barrier between those two was calculated.", "eV": {"r²SCAN+rVV10": 1.39, "CCSD(T) on a cluster": 1.81, "HSE06-D3(BJ)": 1.67, "rev-vdW-DF2": 1.47, "RPBE": 1.87, "ωB97M-V": 1.69}, "agreement": "The slab's 4 methods with dispersion span 0.30 eV, or 22% of r²SCAN+rVV10's value.", "zero_point_term_to_add_eV": {"r²SCAN+rVV10": -0.09}}, {"quantity": "saddle's energy from the gas"}, {"quantity": "reverse barrier", "definition": "The energy of the saddle less that of the path's end.", "eV": {"r²SCAN+rVV10": 2.0, "CCSD(T) on a cluster": 2.54, "HSE06-D3(BJ)": 2.1, "rev-vdW-DF2": 1.93, "RPBE": 2.16, "ωB97M-V": 2.44}, "agreement": "The slab's 4 methods with dispersion span 0.51 eV, or 26% of r²SCAN+rVV10's value.", "zero_point_term_to_add_eV": {"r²SCAN+rVV10": -0.04}}, {"quantity": "adsorption energy", "definition": "The energy of the adsorbed complex less that of the reactants apart. It's negative where the gas binds, before it reacts. Only places near the reacting sites were searched.", "eV": {"r²SCAN+rVV10": -0.87, "CCSD(T) on a cluster": -0.75, "HSE06-D3(BJ)": -0.78, "rev-vdW-DF2": -0.78, "RPBE": -0.29, "ωB97M-V": -0.79}, "agreement": "The slab's 4 methods with dispersion agree on the sign, and span 0.09 eV, or 10% of r²SCAN+rVV10's value. RPBE, without dispersion, has the same sign as r²SCAN+rVV10.", "zero_point_term_to_add_eV": {"r²SCAN+rVV10": 0.17}}, {"quantity": "reaction energy", "definition": "The energy of the products apart less that of the reactants apart. It's negative where the step releases energy. The surface after was relaxed from this path's end, and may not be in its lowest form.", "eV": {"r²SCAN+rVV10": -1.24, "CCSD(T) on a cluster": -1.27, "HSE06-D3(BJ)": -1.03, "rev-vdW-DF2": -1.07, "RPBE": -0.74, "ωB97M-V": -1.29}, "agreement": "The slab's 4 methods with dispersion agree on the sign, and span 0.26 eV, or 21% of r²SCAN+rVV10's value. RPBE, without dispersion, has the same sign as r²SCAN+rVV10.", "zero_point_term_to_add_eV": {"r²SCAN+rVV10": 0.04}}, {"quantity": "reaction energy before anything leaves", "definition": "The energy of the path's end less that of the reactants apart.", "eV": {"r²SCAN+rVV10": -1.47, "CCSD(T) on a cluster": -1.48, "HSE06-D3(BJ)": -1.21, "rev-vdW-DF2": -1.25, "RPBE": -0.59, "ωB97M-V": -1.53}, "agreement": "The slab's 4 methods with dispersion agree on the sign, and span 0.32 eV, or 22% of r²SCAN+rVV10's value. RPBE, without dispersion, has the same sign as r²SCAN+rVV10.", "zero_point_term_to_add_eV": {"r²SCAN+rVV10": 0.11}}, {"quantity": "desorption energy of what leaves", "definition": "The energy of the products apart less that of the path's end. It includes the surface's relaxation afterwards, and no barrier to it was searched for.", "eV": {"r²SCAN+rVV10": 0.24, "CCSD(T) on a cluster": 0.21, "HSE06-D3(BJ)": 0.18, "rev-vdW-DF2": 0.18, "RPBE": -0.15, "ωB97M-V": 0.24}, "agreement": "The slab's 4 methods with dispersion agree on the sign, and span 0.06 eV, or 25% of r²SCAN+rVV10's value. RPBE, without dispersion, has the opposite sign to r²SCAN+rVV10.", "zero_point_term_to_add_eV": {"r²SCAN+rVV10": -0.07}}], "notes": ["A separate search over sites and conformers found no product of this equation alone that lies more than 0.05 eV below this path's.", "HSE06-D3(BJ)'s values are less sure, since the program warned of the saddle (dispersion reference change)."], "states": {"about": "All of these are r²SCAN+rVV10's, unless a key names another method. An atom's number is its place in the cell, and a bonded neighbour is any atom within about 1.3 times the sum of the covalent radii, which at a saddle can be a mere contact. Energies count from the surface before the step, with any arriving gas far away. An imaginary wavenumber is from DFT's curvature along a direction that the optimiser's model gave, so its size is a lower limit. Stiff vibrations are the harmonic ones above 1300 cm⁻¹, of the atoms around the reacting bonds alone. Bader's charges are left out where their basins were doubtful, and on a slab with covalent bonds between like atoms, where their signs can mislead. Löwdin's are on another scale, and are too positive by the electrons that their orbitals miss, as their mean shows. A slab's gap and edges are those of the whole thin slab at its k-points, surface states and underside included, so they aren't the material's own. Those points omit Γ, so they can overstate even the slab's gap, and serve only to compare states. Where a molecule has no bound empty level, its LUMO is a state of its box. The dipole is the whole cell's, and is positive where its positive end is on top.", "in_order": [{"state": "the surface before the step", "is": "a minimum", "lengths_Å": {"Si46–Si45": 2.36}, "stiff_vibrations_per_cm": [2154, 2172], "bonded_neighbours_Å": {"Si45": "Si48 2.34, Si54 2.35, Si46 2.36, Si30 2.38", "Si46": "F73 1.61, F72 1.62, Si45 2.36, Si43 2.36"}, "loewdin_charges_e": {"Si45": -0.06, "Si46": 1.19, "mean of all atoms": 0.04}, "gap_eV": {"r²SCAN+rVV10": 1.48, "HSE06-D3(BJ)": 1.9}, "band_edges_from_the_vacuum_eV": {"r²SCAN+rVV10": {"highest_filled": -5.38, "lowest_empty": -3.9}, "HSE06-D3(BJ)": {"highest_filled": -5.63, "lowest_empty": -3.73}}, "dipole_e_Å": -0.2}, {"state": "the first arriving gas", "is": "a molecule of HF", "lengths_Å": {"F75–H76": 0.92}, "stiff_vibrations_per_cm": [4095], "bonded_neighbours_Å": {"F75": "H76 0.92", "H76": "F75 0.92"}, "loewdin_charges_e": {"F75": -0.46, "H76": 0.53, "mean of all atoms": 0.04}, "homo_lumo_gap_eV": {"r²SCAN+rVV10": 9.73, "HSE06-D3(BJ)": 10.74}}, {"state": "the second arriving gas", "is": "a molecule of H₂O", "lengths_Å": {"O77–H78": 0.96}, "stiff_vibrations_per_cm": [1643, 3811, 3912], "bonded_neighbours_Å": {"O77": "H78 0.96, H79 0.96", "H78": "O77 0.96"}, "loewdin_charges_e": {"O77": -0.73, "H78": 0.43, "mean of all atoms": 0.04}, "homo_lumo_gap_eV": {"r²SCAN+rVV10": 7.22, "HSE06-D3(BJ)": 7.97}}, {"state": "the adsorbed complex", "is": "a minimum off the path, the lowest that was found with the gas whole, which may lie at another site", "energy_eV": -0.87, "lengths_Å": {"O77–H76": 1.57, "F75–H76": 0.96, "O77–H78": 0.96, "H79–F72": 1.85, "H79–Si46": 2.95}, "stiff_vibrations_per_cm": [1650, 2156, 2169, 3207, 3694, 3852], "bonded_neighbours_Å": {"Si46": "F73 1.62, F72 1.65, Si43 2.36, Si45 2.36", "F72": "Si46 1.65", "F75": "H76 0.96", "H76": "F75 0.96", "O77": "H78 0.96, H79 0.97", "H78": "O77 0.96", "H79": "O77 0.97"}, "loewdin_charges_e": {"Si46": 1.14, "F72": -0.48, "F75": -0.51, "H76": 0.46, "O77": -0.67, "H78": 0.44, "H79": 0.42, "mean of all atoms": 0.04}, "gap_eV": {"r²SCAN+rVV10": 1.48, "HSE06-D3(BJ)": 1.91}, "dipole_e_Å": -0.18}, {"state": "the path's start", "is": "a minimum", "energy_eV": -0.78, "lengths_Å": {"Si46–F75": 4.0, "O77–H76": 1.6, "Si45–H78": 4.12, "F75–H76": 0.96, "O77–H78": 0.96, "Si46–Si45": 2.37}}, {"state": "the saddle", "is": "a saddle", "energy_eV": 0.53, "lengths_Å": {"Si46–F75": 1.65, "O77–H76": 0.97, "Si45–H78": 1.8, "F75–H76": 2.11, "O77–H78": 1.27, "Si46–Si45": 2.98}, "angles_deg": {"H76–F75–Si46": 113, "Si45–Si46–F75": 82, "F75–H76–O77": 108, "H78–O77–H76": 99, "O77–H78–Si45": 158, "Si46–Si45–H78": 54}, "imaginary_wavenumber_per_cm": 1002, "stiff_vibrations_per_cm": [1325, 1625, 2122, 2145, 3529, 3716], "bonded_neighbours_Å": {"Si45": "H78 1.80, Si54 2.34, Si48 2.36, Si30 2.42", "Si46": "F73 1.62, F75 1.65, F72 1.65, H74 1.88, Si43 2.40", "F75": "Si46 1.65", "H76": "O77 0.97", "O77": "H76 0.97, H79 0.98", "H78": "Si45 1.80"}, "loewdin_charges_e": {"Si45": -0.18, "Si46": 1.44, "F75": -0.51, "H76": 0.45, "O77": -0.52, "H78": 0.24, "mean of all atoms": 0.04}, "gap_eV": {"r²SCAN+rVV10": 1.39, "HSE06-D3(BJ)": 1.82}, "dipole_e_Å": 0.15}, {"state": "the path's end", "is": "a minimum", "energy_eV": -1.47, "lengths_Å": {"Si46–F75": 1.59, "O77–H76": 0.96, "Si45–H78": 1.48, "F75–H76": 2.2, "O77–H78": 3.53, "Si46–Si45": 3.9}, "stiff_vibrations_per_cm": [1652, 2167, 2186, 2243, 3782, 3872], "bonded_neighbours_Å": {"Si45": "H78 1.48, Si54 2.32, Si48 2.33, Si30 2.34", "Si46": "F73 1.59, F72 1.59, F75 1.59, Si43 2.34", "F75": "Si46 1.59", "H76": "O77 0.96", "O77": "H79 0.96, H76 0.96", "H78": "Si45 1.48"}, "loewdin_charges_e": {"Si45": 0.14, "Si46": 1.64, "F75": -0.47, "H76": 0.41, "O77": -0.72, "H78": -0.09, "mean of all atoms": 0.04}, "gap_eV": {"r²SCAN+rVV10": 1.49, "HSE06-D3(BJ)": 1.92}, "dipole_e_Å": -0.19}, {"state": "the surface after the step", "is": "a minimum", "lengths_Å": {"Si46–F75": 1.59, "Si45–H78": 1.47, "Si46–Si45": 3.85}, "stiff_vibrations_per_cm": [2159, 2175, 2248], "bonded_neighbours_Å": {"Si45": "H78 1.47, Si54 2.32, Si48 2.33, Si30 2.33", "Si46": "F75 1.59, F72 1.59, F73 1.59, Si43 2.35", "F75": "Si46 1.59", "H78": "Si45 1.47"}, "loewdin_charges_e": {"Si45": 0.15, "Si46": 1.66, "F75": -0.47, "H78": -0.09, "mean of all atoms": 0.04}, "gap_eV": {"r²SCAN+rVV10": 1.49, "HSE06-D3(BJ)": 1.92}, "band_edges_from_the_vacuum_eV": {"r²SCAN+rVV10": {"highest_filled": -5.47, "lowest_empty": -3.98}, "HSE06-D3(BJ)": {"highest_filled": -5.73, "lowest_empty": -3.81}}, "dipole_e_Å": -0.25}, {"state": "the leaving gas", "is": "a molecule of H₂O", "lengths_Å": {"O77–H76": 0.96}, "stiff_vibrations_per_cm": [1643, 3809, 3912], "bonded_neighbours_Å": {"H76": "O77 0.96", "O77": "H76 0.96, H79 0.96"}, "loewdin_charges_e": {"H76": 0.43, "O77": -0.73, "mean of all atoms": 0.04}, "homo_lumo_gap_eV": {"r²SCAN+rVV10": 7.22, "HSE06-D3(BJ)": 7.97}}]}, "structures": {"about": "Positions in Å of the reacting groups and the atoms that hold them, with the vacuum along +z. The minima and saddles are r²SCAN+rVV10's. The slab is periodic in its plane, so two bonded atoms may be printed a cell apart.", "the saddle": "Si30 3.83 2.28 11.54; Si43 1.88 5.50 13.87; Si45 3.75 2.21 13.95; Si46 3.51 4.75 15.48; Si48 5.73 1.03 14.47; Si54 1.83 0.99 14.48; F72 2.48 4.18 16.63; F73 3.75 6.24 16.08; H74 4.61 4.87 13.96; F75 4.90 4.19 16.16; H76 4.64 2.38 17.22; O77 3.77 2.02 16.97; H78 3.74 2.38 15.75; H79 3.12 2.68 17.30", "the path's end": "Si30 3.85 2.18 11.39; Si43 1.78 5.63 13.97; Si45 3.78 2.12 13.72; Si46 2.73 5.08 16.04; Si48 5.71 1.13 14.55; Si54 1.85 1.10 14.52; F72 2.85 3.56 16.47; F73 1.70 5.68 17.09; H74 4.54 5.02 14.11; F75 4.11 5.74 16.47; H76 5.63 4.29 17.12; O77 5.75 3.35 16.96; H78 3.68 3.55 14.11; H79 4.89 2.96 17.15"}, "notes_on_the_results": {"doubts": ["Another proposed path, which might be lower, came to nothing in DFT. It reacted in another way first."]}, "run_times": ["r²SCAN+rVV10 relaxation, with the learned potential PET-MAD choosing the steps, 11 runs (72 to 79 atoms): 26 to 73 s each on 16 vCPUs (AMD EPYC, AMD EPYC 9755, Intel Xeon).", "r²SCAN+rVV10 single point, with a search for lower electronic states, 14 runs (72 to 79 atoms): 39 to 115 s each on 16 vCPUs (AMD EPYC, Intel Xeon, Intel Xeon 6975P-C).", "search for the lowest product with the learned potential PET-MAD and D3(BJ), 3 runs (74 to 79 atoms): 104 to 264 s each on 16 vCPUs (AMD EPYC, Intel Xeon).", "r²SCAN+rVV10 relaxation of a molecule in the DFT code, with the learned potential PET-MAD choosing the steps, 3 runs (2 to 3 atoms): 11 to 22 s each on 8 vCPUs (AMD EPYC).", "r²SCAN+rVV10 single point of a molecule in the DFT code, with a search for lower electronic states, 3 runs (2 to 3 atoms): 12 to 26 s each on 8 vCPUs (AMD EPYC).", "relaxations with the learned potential PET-MAD and D3(BJ) (74 atoms): 138 s on 8 vCPUs (AMD EPYC).", "search for the step's paths with the learned potential PET-MAD and D3(BJ) (79 atoms): 1,925 s on 16 vCPUs (Intel Xeon).", "starts for a second search with the learned potential PET-MAD and D3(BJ) (79 atoms): 204 s on 8 vCPUs (AMD EPYC).", "searches for saddles and their ends with a learned potential, and not DFT (79 atoms): 170 s on one shared H100.", "single points on a second search's paths with the learned potential PET-MAD and D3(BJ) (79 atoms): 98 s on 4 vCPUs (AMD EPYC).", "r²SCAN+rVV10 search for saddles and their ends in the DFT code, with the learned potential PET-MAD choosing the steps (79 atoms): 2,530 s on 16 vCPUs (AMD EPYC).", "first guesses at the step's saddles with the learned potential PET-MAD and D3(BJ) (76 atoms): 209 s on 16 vCPUs (Intel Xeon).", "relaxations with a learned potential, and not DFT (76 atoms): 39 s on one shared H100.", "checks of the proposed structures with the learned potential PET-MAD and D3(BJ) (76 atoms): 14 s on 8 vCPUs (Intel Xeon).", "rev-vdW-DF2 single point of a molecule in the DFT code, with a search for lower electronic states, 3 runs (2 to 3 atoms): 9 to 18 s each on 8 vCPUs (AMD EPYC).", "RPBE single point of a molecule in the DFT code, with a search for lower electronic states, 3 runs (2 to 3 atoms): 6 to 9 s each on 8 vCPUs (AMD EPYC).", "HSE06-D3(BJ) single point of a molecule in the DFT code, with a search for lower electronic states, 3 runs (2 to 3 atoms): 12 to 18 s each on 8 vCPUs (AMD EPYC).", "ωB97M-V single point of a molecule in the DFT code, with a search for lower electronic states, 3 runs (2 to 3 atoms): 30 to 55 s each on 8 vCPUs (AMD EPYC).", "rev-vdW-DF2 single point, with a search for lower electronic states (74 atoms): 35 s on 16 vCPUs (AMD EPYC).", "RPBE single point, with a search for lower electronic states (74 atoms): 24 s on 16 vCPUs (AMD EPYC).", "HSE06-D3(BJ) single point, with a search for lower electronic states (74 atoms): 16 s on one H200.", "ωB97M-V single point, with a search for lower electronic states (74 atoms): 45 s on one H200.", "rev-vdW-DF2 single points on 4 structures in the DFT code, with a search for lower electronic states (79 atoms): 308 s on 16 vCPUs (AMD EPYC 9755).", "RPBE single points on 4 structures in the DFT code, with a search for lower electronic states (79 atoms): 251 s on 16 vCPUs (AMD EPYC 9755).", "HSE06-D3(BJ) single points on 4 structures in the DFT code, with a search for lower electronic states (79 atoms): 97 s on one H100.", "ωB97M-V single points on 4 structures in the DFT code, with a search for lower electronic states (79 atoms): 155 s on one H100.", "r²SCAN+rVV10 force constants by finite differences in the DFT code, 5 runs (74 to 79 atoms): 345 to 1,493 s each on 16 vCPUs (AMD EPYC, AMD EPYC 9755, Intel Xeon).", "r²SCAN+rVV10 force constants by finite differences in the DFT code, 3 runs (2 to 3 atoms): 25 to 58 s each on 8 vCPUs (AMD EPYC).", "single points of a molecule or a capped cluster in HSE06-D3(BJ), ωB97M-V, r²SCAN+rVV10, in a triple-zeta basis, in the DFT code, 8 runs (2 to 30 atoms): 3 to 48 s each on 8 vCPUs (AMD EPYC, AMD EPYC 9755).", "CCSD(T) of a molecule or a capped cluster in a triple-zeta basis, with MP2 in a quadruple-zeta one, in the DFT code, 5 runs (25 to 30 atoms): 102 to 312 s each on 32 vCPUs (AMD EPYC, Intel Xeon, Intel Xeon 6975P-C).", "CCSD(T) of a molecule or a capped cluster in a triple-zeta basis, with MP2 in a quadruple-zeta one, in the DFT code, 3 runs (2 to 3 atoms): 4 to 5 s each on 8 vCPUs (AMD EPYC, Intel Xeon)."]}